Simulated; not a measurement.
{"formula": "LaPtSi2", "space_group": "Cmcm", "property": "electron–phonon coupling and superconductivity", "method": {"name": "Harmonic phonons and their coupling to the electrons by linear response in PBEsol, with spin–orbit coupling, and then the isotropic Eliashberg equations, with an assumed μ* of 0.13, the conventional value (arXiv:cond-mat/9604124), which we take at the phonons' root mean square energy", "program": "dft", "known_error": "In our tests on 11 heavy superconductors it gave 0.4 to 3.4 times the measured transition temperatures, and typically 0.8 times."}, "notes": ["The mesh of phonons stands for a supercell 13 Å wide. The electrons' smearing of 0.4 eV, with which the phonons were calculated, can hide a weak charge-density wave. For the sums over the Fermi surface, the phonons and their coupling were interpolated onto a much denser mesh.", "A transition temperature of zero means that none was found down to 0.1 K.", "Our own script gets the gap at 0 K, which is Δ and not 2Δ, from the isotropic transition by Mitrović's fit, the coherence length from that gap, and the penetration depth from λ and the plasma energy, as means over directions for a crystal without defects.", "It's in PBEsol since we don't run r²SCAN's linear response with spin–orbit coupling."], "caution": "Some of these results are doubtful; see the notes after them.", "structure": {"cell": {"a": 4.366, "b": 16.894, "c": 4.272}, "sites": [["La", "4c", 0, 0.1057, 0.25], ["Pt", "4c", 0, 0.3192, 0.25], ["Si", "4c", 0, 0.4636, 0.25], ["Si", "4c", 0, 0.751, 0.25]], "relaxed_in": "r²SCAN", "starting_structure": "a calculated one from the Materials Project"}, "values": {"electron_phonon_coupling_lambda": 0.37, "lambda_by_the_element_that_moves": {"La": 0.08, "Pt": 0.08, "Si": 0.2}, "three_lowest_branches_share_of_lambda_percent": 15, "most_strongly_coupled_share_of_the_zone_that_gives_half_of_lambda_percent": 41, "superconducting_temperature_K": 0.16, "superconducting_temperature_at_other_mu_star_K": {"0.10": 0.46, "0.16": 0}, "superconducting_temperature_anisotropic_K": 0.18, "superconducting_temperature_by_mcmillans_formula_K": 0.19, "superconducting_temperature_by_allen_and_dynes_formula_K": 0.19, "superconducting_gap_meV": 0.024, "london_penetration_depth_nm": 55, "coherence_length_nm": 3800, "sommerfeld_coefficient_with_phonon_enhancement_mJ_per_K2_per_mol_of_formula_units": 4.6, "states_of_both_spins_at_fermi_level_per_eV_per_atom": 0.36, "plasma_energy_eV": 4.2, "root_mean_square_fermi_speed_1e6_m_per_s": 0.59, "coupling_weighted_logarithmic_mean_phonon_energy_meV": 19, "coupling_weighted_root_mean_square_phonon_energy_meV": 24, "lambda_times_mean_square_phonon_energy_meV2": 220, "phonon_energy_below_which_half_of_lambda_lies_meV": 20, "highest_phonon_energy_meV": 47}, "ground_state": {"method": "r²SCAN", "program": "dft", "energy_above_hull_meV_per_atom": 0, "magnetic_order": "none"}, "notes_on_the_results": {"notes": ["The values aren't for the structure given, but for the one to which it relaxes again in PBEsol without spin–orbit coupling, where its volume is 2.5% smaller.", "The anisotropic transition temperature is from equations that let the gap vary over the Fermi surface, and follow the density of states away from the Fermi level. At a quarter of that temperature, the middle 90% of the states at the Fermi level have gaps of 0.021 to 0.033 meV, a spread of 46% of their mean. With a transition under 1 K, that spread is unsure, and isn't among the values.", "With an eighth of the points on the mesh for the Fermi surface, λ comes out within 1%, and the transition within 0.1 K. The full mesh's density of states is within 3% of the converged one. The phonons' own mesh wasn't refined. The phonons were calculated directly at none of the wavevectors that would double the primitive cell, so an instability there could be missed."]}, "run_times": {"this_property": ["PBEsol single point, 2 runs (8 atoms): 6 s (64 k-points) and 16 s (540 k-points) on 4 vCPUs (Intel Xeon).", "PBEsol relaxation (8 atoms, 280 k-points, 6 steps): 16 s on 4 vCPUs (Intel Xeon 6975P-C).", "PBEsol+SOC DFPT electron–phonon coupling with its ground state, Boltzmann resistivity and Eliashberg equations (8 atoms, 405 k-points, 15-point q-mesh, 7,680-point fine k- and q-mesh): 59 min on 60 vCPUs (Intel Xeon).", "Together these used 59 vCPU-hours."]}}